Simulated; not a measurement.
{"conductor": "TaN (WC type)", "boundary": "(10-16) twin boundary", "disorientation_deg": 63, "series": ["The resistance of grain boundaries in TaN (WC type): twins by 180° on planes through [1-210]", "The resistance of the (10-16) twin boundary in WC type conductors"], "method": "Landauer transmission at zero bias between two semi-infinite perfect crystals, from plane-wave PAW DFT in our DFT code, in r²SCAN, PBEsol and LAK (the meta-GGA of Lebeda, Aschebrock and Kümmel), all on one structure. The junction's potential comes from a slab of 292 atoms, with about 25 Å or more of each crystal, k-points that span 57 Å or more, Fermi–Dirac occupations at 300 K and no search for lower electronic states. Each crystal's potential comes from a bulk run of its own. The plane waves fade out smoothly around 510 eV in r²SCAN, 480 eV in PBEsol and 570 eV in LAK. The conductance per area, G, is averaged over the electrons' energies at 300 K, with the atoms at rest, and is summed over 556 inequivalent k-points in r²SCAN, which the program refined. With G₁ and G₂ the perfect crystals' ballistic conductances, the specific resistance is 1/G − (1/G₁ + 1/G₂)/2, a formula that takes the arriving electrons' directions to be randomised. 1 fΩ m² is 10⁻¹⁵ Ω m². In r²SCAN, PBEsol and LAK we left out the program's second self-consistent run, at 300 K and on refined k-points.", "structure_found_by": "The clean boundary is flat, ordered and at 0 K. 4,917 trials on interatomic potentials, ranked by the learned potential PET-MAD, proposed its forms, at the crystal's own composition. r²SCAN relaxed the best in a periodic bicrystal, whose boundaries are about 13 Å apart, and this is the lowest that ended soundly, or the simplest that ties with it. It was then set between two perfect crystals at r²SCAN's lattice, which were held at the offset of that bicrystal's grains, and r²SCAN relaxed the 19 Å between them again, in a slab with about 7 Å or more of each.", "tests": "On 15 ordered grain boundaries in 11 conductors, 25 Å of each crystal in the slab changed the resistance by at most 0.5%. Relaxing a region about 10 Å thicker around each of those boundaries changed its resistance by at most 2%. As a second code, SIESTA with TBtrans repeated 200 of our smaller ordered boundaries in PBEsol, on the same structures and by the same formula. Of those, 95 had a guest, and 183 were drawn at random. It gave no result on 2 more. Our DFT code's whole resistance differed from SIESTA's by a median 1.3%, and by at most 20%.", "lab_check": "We found no usable measurement of the resistance of a boundary or fault in such a compound. On elemental metals' clean boundaries this method missed its lab check, as in earlier studies, since real polycrystals resisted up to several times as much.", "doubts": ["Some of these results are doubtful; see the notes after them."], "results": {"r²SCAN": {"specific_resistance_fOhm_m2": 245, "conductance_per_fOhm_m2": 0.003489, "perfect_crystal's_ballistic_conductance_per_fOhm_m2": 0.0238, "percent_of_channels_reflected": 85.3, "program's_estimate_of_the_k_sum's_error_in_the_conductance_percent": 1.0}, "PBEsol": {"specific_resistance_fOhm_m2": 148, "conductance_per_fOhm_m2": 0.005582, "perfect_crystal's_ballistic_conductance_per_fOhm_m2": 0.0323, "percent_of_channels_reflected": 82.7, "program's_estimate_of_the_k_sum's_error_in_the_conductance_percent": 0.9}, "LAK": {"specific_resistance_fOhm_m2": 384, "conductance_per_fOhm_m2": 0.002284, "perfect_crystal's_ballistic_conductance_per_fOhm_m2": 0.0185, "percent_of_channels_reflected": 87.6, "program's_estimate_of_the_k_sum's_error_in_the_conductance_percent": 1.0}, "PBEsol+SOC": {"no_result": "It ran out of memory."}}, "range_across_methods_as_percent_of_their_mean": 91.0, "resistivity_that_one_such_boundary_across_a_line_every_10_nm_would_add_uOhm_cm": {"r²SCAN": 2450, "PBEsol": 1480, "LAK": 3840}, "copper_calculated_likewise": {"boundary": "Σ5 (210)[001] symmetric tilt boundary", "specific_resistance_fOhm_m2": {"r²SCAN": 0.142, "PBEsol": 0.14, "LAK": 0.146}, "this_boundary's_over_that": {"r²SCAN": 1700, "PBEsol": 1100, "LAK": 2600}}, "the_boundary": {"about": "In r²SCAN, for the clean boundary in the periodic bicrystal. A bond joins unlike atoms within 2.78 Å. An atom is disturbed if its neighbours lie, as a root mean square, over a tenth of the shortest bond from their places in either grain.", "lattice_constants_A": [2.937, 2.937, 2.885], "energy_J_m2": 2.671, "excess_volume_A3_per_A2": 0.26, "repeat's_area_A2": 45.6, "the_boundary's_plane_is": "no mirror or glide plane", "disturbed_atoms_per_nm2": 43.9, "net_bonds_missing_per_nm2": 8.8, "shortest_distances_A": {"bicrystal": {"N–N": 2.44, "N–Ta": 2.06, "Ta–Ta": 2.69}, "bulk": {"N–N": 2.88, "N–Ta": 2.23, "Ta–Ta": 2.88}}}, "its_electrons": {"method": "r²SCAN", "percent_reflected_at_0.15_eV_below_the_Fermi_level_at_it_and_0.15_eV_above": [90, 85, 90], "least_and_most_Bader_charge_e": {"between_the_crystals": {"Ta": [1.11, 2.05], "N": [-1.78, -1.59]}, "in_the_lower_crystal": {"N": -1.66, "Ta": 1.66}}}, "structure": {"repeat_in_the_plane_A": [[2.9365, 0.0, 0.0], [0.0, 15.5288, 0.0]], "lower_crystal": {"fills_the_heights_below_A": 3.38, "vectors_A": [[-2.9365, 0.0, 0.0], [0.0, -15.5288, 0.0], [1.4683, 2.4988, 0.4724]], "atoms_A": [["Ta", 0.0, 3.787, 4.876], ["N", 0.0, 5.185, 6.608]]}, "atoms_between_A": [["Ta", 1.468, 11.824, 3.456], ["N", 0.0, 5.716, 3.772], ["Ta", 0.0, 14.324, 3.931], ["N", 1.468, 8.22, 4.237], ["Ta", 1.468, 1.287, 4.42], ["N", 0.0, 10.725, 4.711], ["Ta", 0.0, 3.775, 4.89], ["N", 1.468, 13.223, 5.181], ["Ta", 1.468, 6.282, 5.332], ["N", 0.0, 0.194, 5.681], ["Ta", 0.0, 8.793, 5.801], ["N", 1.468, 2.676, 6.168], ["Ta", 1.468, 11.289, 6.288], ["N", 0.0, 5.172, 6.595], ["Ta", 0.0, 13.789, 6.757], ["N", 1.468, 7.693, 7.046], ["Ta", 1.468, 0.744, 7.29], ["N", 0.0, 10.2, 7.544], ["Ta", 0.0, 3.224, 7.765], ["N", 1.468, 12.677, 7.989], ["Ta", 1.468, 5.753, 8.138], ["N", 0.0, 15.182, 8.51], ["Ta", 0.0, 8.281, 8.606], ["N", 1.468, 2.125, 9.07], ["Ta", 1.468, 10.761, 9.154], ["N", 0.0, 4.644, 9.4], ["Ta", 0.0, 13.246, 9.546], ["N", 1.468, 7.194, 9.807], ["Ta", 1.468, 0.15, 10.191], ["N", 0.0, 9.72, 10.443], ["Ta", 0.0, 2.647, 10.696], ["N", 1.468, 12.183, 10.817], ["Ta", 1.468, 5.217, 10.887], ["N", 0.0, 14.583, 11.167], ["Ta", 0.0, 7.8, 11.386], ["Ta", 1.468, 10.289, 12.109], ["N", 1.468, 1.571, 12.183], ["N", 0.0, 4.194, 12.198], ["N", 1.468, 6.7, 12.339], ["Ta", 0.0, 12.883, 12.338], ["Ta", 0.0, 5.841, 13.532], ["N", 1.468, 11.91, 13.552], ["Ta", 1.468, 3.302, 13.61], ["N", 0.0, 9.362, 13.661], ["Ta", 0.0, 0.769, 13.779], ["Ta", 1.468, 13.805, 14.632], ["N", 1.468, 6.696, 14.791], ["Ta", 0.0, 11.238, 14.981], ["N", 0.0, 4.28, 15.01], ["N", 1.468, 1.779, 15.211], ["Ta", 1.468, 8.728, 15.366], ["N", 0.0, 14.857, 15.824], ["Ta", 0.0, 6.215, 16.203], ["N", 1.468, 12.325, 16.294], ["Ta", 1.468, 3.688, 16.5], ["N", 0.0, 9.812, 16.69], ["Ta", 0.0, 1.211, 16.854], ["N", 1.468, 7.337, 17.36], ["Ta", 1.468, 14.268, 17.398], ["N", 0.0, 4.784, 17.812], ["Ta", 0.0, 11.747, 17.846], ["N", 1.468, 2.289, 18.182], ["Ta", 1.468, 9.256, 18.318], ["N", 0.0, 15.355, 18.648], ["Ta", 0.0, 6.762, 18.909], ["N", 1.468, 12.847, 19.118], ["Ta", 1.468, 4.233, 19.338], ["N", 0.0, 10.353, 19.588], ["Ta", 0.0, 1.736, 19.758], ["N", 1.468, 7.872, 20.117], ["Ta", 1.468, 14.778, 20.237], ["N", 0.0, 5.343, 20.597], ["Ta", 0.0, 12.284, 20.704], ["N", 1.468, 2.836, 21.04], ["Ta", 1.468, 9.791, 21.183], ["N", 0.0, 0.348, 21.501], ["Ta", 0.0, 7.29, 21.688], ["N", 1.468, 13.382, 21.97], ["Ta", 1.468, 4.78, 22.153], ["N", 0.0, 10.885, 22.441]], "upper_crystal": {"fills_the_heights_above_A": 22.533, "vectors_A": [[2.9365, 0.0, 0.0], [0.0, 15.5288, 0.0], [-1.4683, -2.4988, 0.4724]], "atoms_A": [["Ta", 0.0, 11.742, 17.887], ["N", 0.0, 10.344, 19.619]]}}, "notes_on_the_results": {"doubts": ["In r²SCAN, PBEsol and LAK: a crystal has few channels. ", "In LAK: the program warned of cutoff below recommended.", "In the transmission's longer slab r²SCAN leaves a force of 0.11 eV/Å on a relaxed atom."]}, "run_times": ["r²SCAN relaxation between two leads, in our DFT code (140 atoms): 1,075 s on 32 vCPUs (Intel Xeon).", "r²SCAN transmission in our DFT code, in which at least one calculation stopped for want of memory: 3 s on 32 vCPUs (AMD EPYC).", "r²SCAN transmission in our DFT code (292 atoms): 604 s on one H100.", "PBEsol transmission in our DFT code, in which at least one calculation stopped for want of memory: 185 s on 32 vCPUs (AMD EPYC).", "PBEsol transmission in our DFT code (292 atoms): 490 s on one H100.", "LAK transmission in our DFT code, in which at least one calculation stopped for want of memory: 3 s on 32 vCPUs (AMD EPYC).", "LAK transmission in our DFT code (292 atoms): 714 s on one H100.", "transmission in our DFT code, with no result as it ran out of memory, 3 runs: 6 to 10 s each on one H100.", "PBEsol+SOC transmission in our DFT code, in which at least one calculation stopped for want of memory, 3 runs: 4 to 5 s each on 32 vCPUs (AMD EPYC, Intel Xeon)."]}